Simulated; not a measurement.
{"formula": "ZrO2", "space_group": "Pca2_1", "property": "a dopant's or impurity's charge states, levels and formation energy", "of": {"defect": "Ag on Zr's site"}, "series": ["Guests on Zr's site in ZrO2 (Pca2_1)", "Ag on Zr's site in different crystals"], "results": {"r²SCAN": {"method": {"name": "r²SCAN supercell at one k-point, searched from several starting structures in PBEsol, corrected for its size, and set against HSE06's band edges, with the energies of the states that are stable or nearly so from a larger supercell of 192 atoms", "program": "VASP 6.6.1 for the supercells and the alignment of the band edges, and our DFT code for the host's permittivities, gap in HSE06 and competing phases, with our own scripts for the search, the relaxations and the size correction", "known_error": "As it's run here, against 33 measured levels of 4d and 5d metals on a site (21 in Si or Ge), this method was 0.18 eV off on average, or 14% of the gap (35% at worst), and mostly too high, where guessing mid-gap is 26% off. Any that it didn't find in the gap (5) count as at its edge. That passed our mark. The tests of the method as it's run here weren't blind: the calculation, and our rules for which values count, were refined after results on those cases had been seen, though nothing was fitted to them. Formation energies were checked only for 8 interstitial 3d metals in Si, and were 0.43 eV (16%) from measured ones on average, and mostly too low.", "formation_energies": "They are VASP's, all lowered by 0.04 eV, which is our DFT code's difference from it on single points at a charge of −2, each with its own elements. That is because VASP's PAW files here are lighter."}, "values": {"host_band_gap_in_HSE06_eV": 5.5, "stable_charges": [1, 0, -1, -2, -3], "transition_levels": [{"charges": "+1/0", "above_valence_band_eV": 0.78, "below_conduction_band_eV": 4.72}, {"charges": "0/-1", "above_valence_band_eV": 1.3, "below_conduction_band_eV": 4.2}, {"charges": "-1/-2", "above_valence_band_eV": 2.02, "below_conduction_band_eV": 3.48}, {"charges": "-2/-3", "above_valence_band_eV": 2.91, "below_conduction_band_eV": 2.59}], "formation_energy_with_fermi_level_at_valence_band_top_eV": {"+1": 3.07, "0": 3.85, "-1": 5.16, "-2": 7.17, "-3": 10.08}, "formation_energy_with_fermi_level_in_mid_gap_eV": 1.67, "growth_for_these_energies": {"favours_the_defect": "most", "chemical_potentials_from_elements_at_0_K_eV": {"Ag": 0.0, "Zr": -8.99}, "in_equilibrium_with": ["elemental Ag", "O₂ gas at 1000 K and 1 bar"]}, "unpaired_electrons": {"+1": 0, "0": 1, "-1": 0, "-2": 1, "-3": 0}, "capture_of_a_carrier": {"charge_before": -3, "captures": "hole", "zero_phonon_line_eV": 2.91, "relaxation_energy_eV": 0.91, "mean_phonon_energy_meV": 59, "huang_rhys_factor": 15.4, "classical_barrier_to_nonradiative_capture_eV": 1.09, "emission_peak_if_radiative_eV": 2.0, "emission_width_at_300_K_eV": 0.6}}, "bader_charges": {"method": "Bader's partition of r²SCAN's density in our DFT code, on VASP's structures and spins, in units of e. They are usually much smaller than formal charges.", "by_the_cell's_charge": {"+1": {"guest": 1.47, "atom_that_it_replaces": 2.69, "nearest_neighbours": [{"element": "O", "count": 6, "mean_charge": -1.11, "in_the_perfect_crystal": -1.35}]}, "0": {"guest": 1.35, "atom_that_it_replaces": 2.69, "nearest_neighbours": [{"element": "O", "count": 5, "mean_charge": -1.14, "in_the_perfect_crystal": -1.35}]}, "−1": {"guest": 1.24, "atom_that_it_replaces": 2.69, "nearest_neighbours": [{"element": "O", "count": 4, "mean_charge": -1.18, "in_the_perfect_crystal": -1.35}]}, "−2": {"guest": 1.04, "atom_that_it_replaces": 2.69, "nearest_neighbours": [{"element": "O", "count": 5, "mean_charge": -1.26, "in_the_perfect_crystal": -1.35}]}, "−3": {"guest": 0.7, "atom_that_it_replaces": 2.69, "nearest_neighbours": [{"element": "O", "count": 7, "mean_charge": -1.3, "in_the_perfect_crystal": -1.35}]}}}, "second_code": {"method": "Our DFT code repeated the stable states in r²SCAN as single points on VASP's structures and spins, with its own PAW files and its own energies of the elements. It then searched each for a lower electronic state, with the spin free and the atoms held. The structures, the band edges, any change in a larger supercell and any hydrogen-like estimate are taken from the first calculation, so those aren't checked.", "levels_above_valence_band": {"(+1/0)": {"VASP_eV": 0.78, "dft_eV": 0.79, "difference_as_percent_of_the_gap": 0.2}, "(0/−1)": {"VASP_eV": 1.3, "dft_eV": 1.31, "difference_as_percent_of_the_gap": 0.1}, "(−1/−2)": {"VASP_eV": 2.02, "dft_eV": 2.01, "difference_as_percent_of_the_gap": -0.1}, "(−2/−3)": {"VASP_eV": 2.91, "dft_eV": 2.87, "difference_as_percent_of_the_gap": -0.8}}, "formation_energy_from_the_elements_in_mid_gap": {"VASP_eV": 10.71, "dft_eV": 10.67, "difference_as_percent": -0.4}, "search_by_charge": {"+1": "It found no state more than 0.05 eV lower.", "0": "It found no state more than 0.05 eV lower.", "−1": "It found no state more than 0.05 eV lower.", "−2": "It found no state more than 0.05 eV lower.", "−3": "It found no state more than 0.05 eV lower."}}, "g0w0": {"method": "Our DFT code ran G₀W₀ from r²SCAN, without spin–orbit coupling, on the host's own cell, with a k-mesh of 3×3×3, and on the defect's closed shells, with the supercell's 96 sites and one k-point. A closed shell's quasiparticle gives the level with the atoms held, and our own code corrects that for the cell's size, taking its charge as a point. VASP's energy of the relaxation that follows is added where an electron leaves, and subtracted where one arrives. A level that takes several electrons at once is the mean of its steps. These levels weren't converged in the cell's size or checked against measurements, and a d or f level can depend strongly on the functional from which G₀W₀ starts.", "host's_gap_eV": 5.74, "levels": {"(+1/0)": {"r²SCAN's_level_as_percent_of_HSE06's_gap": 14, "G₀W₀'s_level_above_its_valence_band_eV": 0.65, "as_percent_of_its_gap": 11, "steps": [{"from_charge": 1, "to_charge": 0, "G₀W₀'s_level_with_the_atoms_held_eV": 1.31, "r²SCAN's_relaxation_energy_eV": 0.64, "change_in_a_larger_supercell_eV": -0.02}]}, "(0/−1)": {"r²SCAN's_level_as_percent_of_HSE06's_gap": 24, "G₀W₀'s_level_above_its_valence_band_eV": 1.05, "as_percent_of_its_gap": 18, "steps": [{"from_charge": -1, "to_charge": 0, "G₀W₀'s_level_with_the_atoms_held_eV": 0.44, "r²SCAN's_relaxation_energy_eV": 0.61}]}, "(−1/−2)": {"r²SCAN's_level_as_percent_of_HSE06's_gap": 37, "G₀W₀'s_level_above_its_valence_band_eV": 1.83, "as_percent_of_its_gap": 32, "steps": [{"from_charge": -1, "to_charge": -2, "G₀W₀'s_level_with_the_atoms_held_eV": 2.81, "r²SCAN's_relaxation_energy_eV": 0.95, "change_in_a_larger_supercell_eV": -0.02}]}, "(−2/−3)": {"r²SCAN's_level_as_percent_of_HSE06's_gap": 53, "G₀W₀'s_level_above_its_valence_band_eV": 2.83, "as_percent_of_its_gap": 49, "steps": [{"from_charge": -3, "to_charge": -2, "G₀W₀'s_level_with_the_atoms_held_eV": 1.91, "r²SCAN's_relaxation_energy_eV": 0.91, "change_in_a_larger_supercell_eV": 0.01}]}}}}, "HSE06": {"method": {"name": "HSE06 supercell at one k-point, with the atoms relaxed from where r²SCAN left them after a search in PBEsol, and also from where the other hybrid did, and corrected for its size, with r²SCAN's changes of energy in a larger supercell of 192 atoms", "program": "Our DFT code, after the semilocal runs in VASP 6.6.1, with our own scripts for the search, the relaxations and the size correction", "known_error": "As it's run here, against 33 measured levels of 4d and 5d metals on a site (21 in Si or Ge), this method was 0.12 eV off on average, or 10% of the gap (32% at worst), and mostly too high, where guessing mid-gap is 26% off. Any that it didn't find in the gap (6) count as at its edge. That passed our mark. The tests of the method as it's run here weren't blind: the calculation, and our rules for which values count, were refined after results on those cases had been seen, though nothing was fitted to them."}, "values": {"host_band_gap_eV": 5.53, "stable_charges": [1, 0, -1, -2, -3], "transition_levels": [{"charges": "+1/0", "above_valence_band_eV": 0.61, "below_conduction_band_eV": 4.91}, {"charges": "0/-1", "above_valence_band_eV": 1.09, "below_conduction_band_eV": 4.44}, {"charges": "-1/-2", "above_valence_band_eV": 1.72, "below_conduction_band_eV": 3.8}, {"charges": "-2/-3", "above_valence_band_eV": 2.67, "below_conduction_band_eV": 2.86}], "capture_of_a_carrier": {"charge_before": -2, "captures": "electron", "zero_phonon_line_eV": 2.86, "relaxation_energy_eV": 1.09, "mean_phonon_energy_meV": 65, "huang_rhys_factor": 16.7, "classical_barrier_to_nonradiative_capture_eV": 0.72, "emission_peak_if_radiative_eV": 1.77, "emission_width_at_300_K_eV": 0.68}}}, "DD-RSH-CAM": {"method": {"name": "DD-RSH-CAM supercell at one k-point, with the atoms relaxed from where r²SCAN left them after a search in PBEsol, and also from where the other hybrid did, and corrected for its size, with r²SCAN's changes of energy in a larger supercell of 192 atoms", "program": "Our DFT code, after the semilocal runs in VASP 6.6.1, with our own scripts for the search, the relaxations and the size correction", "known_error": "As it's run here, against 31 measured levels of 4d and 5d metals on a site (21 in Si or Ge), this method was 0.17 eV off on average, or 13% of the gap (32% at worst), and mostly too high, where guessing mid-gap is 25% off. Any that it didn't find in the gap (6) count as at its edge. That passed our mark. It gave no value for 2 more. The tests of the method as it's run here weren't blind: the calculation, and our rules for which values count, were refined after results on those cases had been seen, though nothing was fitted to them."}, "values": {"host_band_gap_eV": 6.48, "stable_charges": [1, 0, -1, -2, -3], "transition_levels": [{"charges": "+1/0", "above_valence_band_eV": 1.34, "below_conduction_band_eV": 5.14}, {"charges": "0/-1", "above_valence_band_eV": 1.76, "below_conduction_band_eV": 4.71}, {"charges": "-1/-2", "above_valence_band_eV": 2.0, "below_conduction_band_eV": 4.48}, {"charges": "-2/-3", "above_valence_band_eV": 3.1, "below_conduction_band_eV": 3.38}], "capture_of_a_carrier": {"charge_before": -2, "captures": "electron", "zero_phonon_line_eV": 3.38, "relaxation_energy_eV": 1.18, "mean_phonon_energy_meV": 66, "huang_rhys_factor": 17.8, "classical_barrier_to_nonradiative_capture_eV": 1.02, "emission_peak_if_radiative_eV": 2.19, "emission_width_at_300_K_eV": 0.71}}}}, "formation_energy_from_the_elements_in_mid_gap": {"about": "The guest comes from its element at 0 K, and any atom that it replaces returns to its own, so no compound limits their chemical potentials. The Fermi level is in the middle of HSE06's gap, and each method has its own lowest charge there. The elements have r²SCAN's structures and magnetic orders in each method, but for weak moments and moves worth under 0.05 eV, and any change that r²SCAN found in a larger supercell is added in each. Unless it's noted otherwise, the r²SCAN and rev-vdW-DF2 values are VASP's, shifted by our DFT code's difference from it on single points in r²SCAN. The HSE06 value comes from the same code and supercells as its levels, with no dispersion forces. The rev-vdW-DF2 value comes from single points in VASP on r²SCAN's structures and spins, at each charge within 0.5 eV of the lowest in r²SCAN. HSE06's and rev-vdW-DF2's formation energies haven't been checked against measurements. The charge in mid-gap is −2 in r²SCAN, −3 in HSE06, −2 in rev-vdW-DF2. HSE06's value rests on elemental Zr, and a hybrid is poorly suited to a metal with partly filled d bands.", "r²SCAN": {"program": "VASP, shifted towards our DFT code", "charge": -2, "energy_eV": 10.67}, "HSE06": {"program": "our DFT code", "charge": -3, "energy_eV": 10.83, "by_charge_with_fermi_level_at_valence_band_top_eV": {"+1": 13.02, "0": 13.63, "−1": 14.73, "−2": 16.45, "−3": 19.12}}, "rev-vdW-DF2": {"program": "VASP, shifted towards our DFT code", "charge": -2, "energy_eV": 10.09}, "agreement": {"on_the_sign": "they agree", "spread_eV": 0.74, "spread_as_percent_of_the_mean_size": 7}}, "explaining_quantities": {"about": "These are for the first supercell, and the charges that came out stable, except those whose energy is only an estimate. Each functional relaxes from the last one's structure, and stops once it's predicted to gain under 8 meV more (16 in r²SCAN, after its first step), so distances may be a few hundredths of an Å off its own minimum, or still the last one's. One k-point can split bonds that should be equal, by as much as 6% for a soft centre in a narrow gap, and so a splitting of that size doesn't show a real distortion. A guest's move off its site may be false too. Orbitals are Kohn–Sham ones at the supercell's one k-point, which misses the band edges, and count from that functional's own valence-band top with no correction for the cell's charge, so they aren't transition levels. The nearest atoms needn't all be bonded.", "host_band_edges_on_r²SCAN's_structure_with_the_mean_potentials_aligned": {"r²SCAN": {"valence_band_top_eV": 0.0, "conduction_band_bottom_eV": 4.39}, "HSE06": {"valence_band_top_eV": -0.73, "conduction_band_bottom_eV": 4.77}}, "host_static_permittivity_in_r²SCAN_principal_values": [21.9, 27.6, 28.1], "r²SCAN": {"moments_and_shares": "within VASP's atomic spheres", "nearest_atoms_of_the_replaced_atom_Å": {"O": [2.04, 2.13, 2.14, 2.16, 2.16, 2.26, 2.26]}, "by_charge": {"+1": {"nearest_atoms_Å": {"O": [2.03, 2.06, 2.07, 2.08, 2.08, 2.25, 2.76]}, "guest_off_its_site_Å": 0.3, "largest_move_of_a_host_atom_Å": 0.23, "the_cell's_moment_μB": 0, "highest_filled_orbital": {"eV": -0.09, "percent_on_the_guest": 0}, "lowest_empty_orbital": {"eV": 0.38, "percent_on_the_guest": 28}}, "0": {"nearest_atoms_Å": {"O": [2.03, 2.04, 2.08, 2.09, 2.24, 2.5, 2.71]}, "guest_off_its_site_Å": 0.26, "largest_move_of_a_host_atom_Å": 0.39, "the_cell's_moment_μB": 1, "moment_on_the_guest_μB": 0.22, "highest_filled_orbital": {"eV": 0.01, "percent_on_the_guest": 16}, "lowest_empty_orbital": {"eV": 0.8, "percent_on_the_guest": 28}}, "-1": {"no_atom_moved_in_this_functional": true, "nearest_atoms_Å": {"O": [2.01, 2.04, 2.09, 2.1, 2.47, 2.62, 2.74]}, "guest_off_its_site_Å": 0.25, "largest_move_of_a_host_atom_Å": 0.62, "the_cell's_moment_μB": 0, "highest_filled_orbital": {"eV": 0.32, "percent_on_the_guest": 25}, "lowest_empty_orbital": {"eV": 1.4, "percent_on_the_guest": 42}}, "-2": {"no_atom_moved_in_this_functional": true, "nearest_atoms_Å": {"O": [2.09, 2.17, 2.21, 2.25, 2.48, 2.59, 2.7]}, "guest_off_its_site_Å": 0.22, "largest_move_of_a_host_atom_Å": 0.62, "the_cell's_moment_μB": 1, "moment_on_the_guest_μB": 0.47, "highest_filled_orbital": {"eV": 0.94, "percent_on_the_guest": 42}, "lowest_empty_orbital": {"eV": 1.92, "percent_on_the_guest": 52}}, "-3": {"nearest_atoms_Å": {"O": [2.19, 2.31, 2.34, 2.47, 2.48, 2.5, 2.57]}, "guest_off_its_site_Å": 0.12, "largest_move_of_a_host_atom_Å": 0.49, "the_cell's_moment_μB": 0, "highest_filled_orbital": {"eV": 1.94, "percent_on_the_guest": 67}, "lowest_empty_orbital": {"eV": 4.46, "percent_on_the_guest": 0}}}}, "HSE06": {"moments_and_shares": "Hirshfeld's and Voronoi's, in our DFT code", "nearest_atoms_of_the_replaced_atom_Å": {"O": [2.04, 2.13, 2.13, 2.15, 2.16, 2.26, 2.29]}, "by_charge": {"+1": {"nearest_atoms_Å": {"O": [2.01, 2.05, 2.06, 2.49, 2.53, 2.77]}, "guest_off_its_site_Å": 0.25, "largest_move_of_a_host_atom_Å": 0.67, "the_cell's_moment_μB": 0, "highest_filled_orbital": {"eV": -0.1, "percent_on_the_guest": 1}, "lowest_empty_orbital": {"eV": 1.78, "percent_on_the_guest": 5}}, "0": {"nearest_atoms_Å": {"O": [2.0, 2.0, 2.06, 2.06, 2.26, 2.58, 2.78]}, "guest_off_its_site_Å": 0.28, "largest_move_of_a_host_atom_Å": 0.45, "the_cell's_moment_μB": 1, "moment_on_the_guest_μB": 0.17, "highest_filled_orbital": {"eV": -0.05, "percent_on_the_guest": 5}, "lowest_empty_orbital": {"eV": 1.92, "percent_on_the_guest": 18}}, "-1": {"nearest_atoms_Å": {"O": [2.01, 2.07, 2.09, 2.46, 2.6, 2.77]}, "guest_off_its_site_Å": 0.24, "largest_move_of_a_host_atom_Å": 0.61, "the_cell's_moment_μB": 0, "highest_filled_orbital": {"eV": 0.28, "percent_on_the_guest": 16}, "lowest_empty_orbital": {"eV": 2.58, "percent_on_the_guest": 39}}, "-2": {"nearest_atoms_Å": {"O": [2.09, 2.16, 2.22, 2.26, 2.47, 2.56, 2.7]}, "guest_off_its_site_Å": 0.2, "largest_move_of_a_host_atom_Å": 0.58, "the_cell's_moment_μB": 1, "moment_on_the_guest_μB": 0.52, "highest_filled_orbital": {"eV": 0.72, "percent_on_the_guest": 30}, "lowest_empty_orbital": {"eV": 3.07, "percent_on_the_guest": 50}}, "-3": {"nearest_atoms_Å": {"O": [2.21, 2.34, 2.37, 2.48, 2.49, 2.51, 2.6]}, "guest_off_its_site_Å": 0.11, "largest_move_of_a_host_atom_Å": 0.48, "the_cell's_moment_μB": 0, "highest_filled_orbital": {"eV": 1.68, "percent_on_the_guest": 56}, "lowest_empty_orbital": {"eV": 5.6, "percent_on_the_guest": 0}}}}, "DD-RSH-CAM": {"moments_and_shares": "Hirshfeld's and Voronoi's, in our DFT code", "nearest_atoms_of_the_replaced_atom_Å": {"O": [2.04, 2.12, 2.12, 2.13, 2.17, 2.26, 2.32]}, "by_charge": {"+1": {"nearest_atoms_Å": {"O": [2.04, 2.06, 2.46, 2.54, 2.81]}, "guest_off_its_site_Å": 0.24, "largest_move_of_a_host_atom_Å": 0.66, "the_cell's_moment_μB": 0, "highest_filled_orbital": {"eV": -0.1, "percent_on_the_guest": 0}, "lowest_empty_orbital": {"eV": 3.26, "percent_on_the_guest": 7}}, "0": {"nearest_atoms_Å": {"O": [2.0, 2.06, 2.07, 2.49, 2.6, 2.79]}, "guest_off_its_site_Å": 0.24, "largest_move_of_a_host_atom_Å": 0.69, "the_cell's_moment_μB": 1, "moment_on_the_guest_μB": 0.05, "highest_filled_orbital": {"eV": -0.07, "percent_on_the_guest": 1}, "lowest_empty_orbital": {"eV": 3.41, "percent_on_the_guest": 39}}, "-1": {"nearest_atoms_Å": {"O": [2.12, 2.13, 2.15, 2.18, 2.21, 2.45, 2.76]}, "guest_off_its_site_Å": 0.23, "largest_move_of_a_host_atom_Å": 0.26, "the_cell's_moment_μB": 2, "moment_on_the_guest_μB": 0.75, "highest_filled_orbital": {"eV": 0.14, "percent_on_the_guest": 18}, "lowest_empty_orbital": {"eV": 3.29, "percent_on_the_guest": 31}}, "-2": {"nearest_atoms_Å": {"O": [2.09, 2.16, 2.23, 2.27, 2.42, 2.54, 2.72]}, "guest_off_its_site_Å": 0.18, "largest_move_of_a_host_atom_Å": 0.52, "the_cell's_moment_μB": 1, "moment_on_the_guest_μB": 0.56, "highest_filled_orbital": {"eV": 0.54, "percent_on_the_guest": 22}, "lowest_empty_orbital": {"eV": 4.17, "percent_on_the_guest": 54}}, "-3": {"nearest_atoms_Å": {"O": [2.21, 2.33, 2.39, 2.45, 2.49, 2.5, 2.61]}, "guest_off_its_site_Å": 0.1, "largest_move_of_a_host_atom_Å": 0.45, "the_cell's_moment_μB": 0, "highest_filled_orbital": {"eV": 1.48, "percent_on_the_guest": 51}, "lowest_empty_orbital": {"eV": 6.55, "percent_on_the_guest": 0}}}}}, "structure": {"host": {"relaxed_in": "r²SCAN", "relaxed_by": "our DFT code", "cell": {"a": 5.286, "b": 5.072, "c": 5.097}, "sites": [["Zr", "4a", 0.0306, 0.2335, 0], ["O", "4a", 0.1342, 0.4323, 0.3583], ["O", "4a", 0.2294, 0.9637, 0.7512]], "starting_structure": "a calculated one from the Materials Project"}, "defect_in_r²SCAN": {"supercell_vectors_Å": [[10.572, 0.0, 0.0], [5.286, -10.144, 0.0], [5.286, 0.0, -10.195]], "the_16_nearest_atoms_from_the_guest_by_charge_Å": {"+1": [["O", 1.61, 0.89, -0.85], ["O", -0.99, 1.59, -0.85], ["O", 1.09, -1.41, 1.05], ["O", 0.34, 0.91, 1.84], ["O", -1.51, -1.04, 0.98], ["O", 0.87, -1.45, -1.48], ["O", -1.91, -1.21, -1.59], ["Zr", 2.22, -0.06, 2.36], ["O", -2.28, 1.66, 1.65], ["Zr", -0.51, -2.44, 2.33], ["Zr", 2.12, -0.1, -2.77], ["Zr", 2.48, -2.46, -0.24], ["O", 0.37, 0.91, -3.48], ["Zr", -0.55, 2.72, 2.39], ["Zr", 2.48, 2.69, -0.19], ["Zr", -0.55, -2.43, -2.74]], "0": [["O", -0.96, 1.57, -0.84], ["O", 1.64, 0.86, -0.86], ["O", -1.49, -1.05, 1.01], ["O", 1.13, -1.41, 1.04], ["O", 0.43, 0.87, 2.02], ["O", 1.07, -1.64, -1.55], ["O", -1.81, -1.25, -1.58], ["O", -2.21, 1.62, 1.67], ["Zr", 2.28, -0.12, 2.37], ["Zr", -0.44, -2.46, 2.31], ["Zr", 2.18, -0.18, -2.75], ["Zr", 2.53, -2.49, -0.25], ["O", 0.43, 0.87, -3.48], ["Zr", -0.49, 2.68, 2.41], ["Zr", 2.54, 2.62, -0.19], ["Zr", -0.44, -2.45, -2.72]], "-1": [["O", -0.95, 1.56, -0.84], ["O", 1.65, 0.82, -0.87], ["O", 1.13, -1.42, 1.04], ["O", -1.49, -1.08, 1.01], ["O", 0.45, 0.84, 2.27], ["O", 1.15, -1.74, -1.59], ["O", -1.81, -1.3, -1.59], ["O", -2.19, 1.59, 1.7], ["Zr", 2.25, -0.13, 2.42], ["Zr", -0.42, -2.47, 2.3], ["Zr", 2.19, -0.22, -2.74], ["Zr", 2.56, -2.51, -0.24], ["O", 0.45, 0.83, -3.47], ["Zr", -0.45, 2.59, 2.46], ["Zr", 2.54, 2.58, -0.17], ["Zr", -0.42, -2.48, -2.71]], "-2": [["O", -0.96, 1.64, -0.86], ["O", 1.75, 0.88, -0.92], ["O", -1.53, -1.15, 1.1], ["O", 1.2, -1.52, 1.14], ["O", 0.46, 0.81, 2.3], ["O", 1.16, -1.72, -1.54], ["O", -1.78, -1.3, -1.55], ["O", -2.17, 1.58, 1.72], ["Zr", 2.25, -0.16, 2.44], ["Zr", -0.4, -2.47, 2.34], ["Zr", 2.22, -0.19, -2.7], ["Zr", 2.56, -2.49, -0.18], ["Zr", -0.43, 2.57, 2.48], ["O", 0.48, 0.86, -3.47], ["Zr", 2.56, 2.56, -0.16], ["Zr", -0.39, -2.47, -2.67]], "-3": [["O", -0.94, 1.79, -0.84], ["O", -1.52, -1.18, 1.29], ["O", 1.89, 1.01, -0.93], ["O", 1.32, -1.6, 1.34], ["O", 0.54, 0.85, 2.27], ["O", 1.23, -1.65, -1.43], ["O", -1.72, -1.26, -1.43], ["O", -2.11, 1.62, 1.81], ["Zr", 2.29, -0.13, 2.51], ["Zr", 2.29, -0.11, -2.59], ["Zr", -0.33, -2.43, 2.46], ["Zr", -0.31, -2.42, -2.55], ["O", 0.56, 0.93, -3.4], ["Zr", 2.62, -2.43, -0.07], ["Zr", -2.64, -2.46, -0.04], ["Zr", -0.35, 2.58, 2.54]]}}}, "notes": {"on all the methods": ["Charges from +1 to −3 were calculated, in a supercell of 96 atoms whose images lie 10.6 Å apart. There, at one mean-value k-point, away from Γ, VASP relaxed 115 defect structures with PBEsol, and then, with r²SCAN, the best at each charge that the defect held. A relaxation stops, often at its first step in the second functional, once it is predicted to gain under 4 meV more in the first or 8 meV in the second (16 after its first step), and that gain is counted. One that runs out of steps may have up to 50 meV left. The size correction (after Kumagai and Oba) uses a static permittivity of 22 to 28 by axis. Of the structures in PBEsol, 44 began from random distortions, at charges of +1, 0, −1, −2 and −3, and one of these came to no usable end. Where PBEsol left other forms near the best there, the lowest few were relaxed in r²SCAN too. Next, four in PBEsol began from the best structure of a nearby charge. Last, at +1, 16 in PBEsol began with two of the host's O atoms joined. That stage found no clearly lower state that is counted.", "Only the nearest neighbours are listed, so longer bonds may be left out.", "Every value leaves out spin–orbit coupling, which in r²SCAN hardly changes the host's gap.", "The host was relaxed with its symmetry kept. On a coarser k-mesh that both codes took, VASP's gap with the supercell's PAW files differs from our DFT code's in HSE06 by +0.004 eV (+0.1%), and in DD-RSH-CAM by +0.013 eV (+0.2%).", "DD-RSH-CAM's share of exact exchange comes from the electronic permittivity in r²SCAN, and wasn't made self-consistent. Fitted to the screening in the random-phase approximation on r²SCAN's bands, its inverse range is 1.49 Å⁻¹.", "The search can still miss a lower structure. In 91 settled defects of a random sample, twelve further random starting structures at each charge that they held lowered the least energy at some Fermi level by over 0.1 eV in 11, in r²SCAN's first supercell. The median of those falls was 0.4 eV (17% of the gap), and the largest 1.9 eV. Counting unstable charges too, 27 of 424 states fell by over 0.1 eV. This record's values include no such further random structures.", "To scale any error here, 0.1 eV is 1.8% of this crystal's gap in HSE06. The tests and other runs of ours that the methods' notes cite mostly used earlier builds of the programs."], "on r²SCAN": ["Aligned by the mean electrostatic potential, HSE06's valence-band top lies 0.73 eV below r²SCAN's, and its conduction-band bottom 0.38 eV above r²SCAN's, whose gap is 4.39 eV with the supercell's settings. Unless it is said below, a deep level stays put while those edges move, so its depth changes by that edge's shift.", "With r²SCAN, VASP also relaxed the states that are stable or nearly so in a larger supercell, of 192 atoms whose images lie 14.4 Å apart, and corrected them likewise. That changed their energies by +0.02 eV at +1, 0.00 eV at 0, 0.00 eV at −1, −0.03 eV at −2 and −0.02 eV at −3. The results include those changes, while the structures and the relaxation that follows a capture are the first cell's. Any other charge takes the change of the nearest one that was repeated. Counting from the valence-band top, the first cell alone gave (+1/0) at 0.80 eV; (0/−1) at 1.30 eV; (−1/−2) at 2.04 eV; (−2/−3) at 2.90 eV.", "At a charge of −3, it has 7 O at 2.19 to 2.57 Å, where Zr had 7 O at 2.04 to 2.27 Å. At a charge of −2, with one unpaired electron and 49% of the atoms' spin on one Ag, it has 5 O at 2.09 to 2.48 Å, where Zr had 7 O at 2.04 to 2.27 Å (of which 2 O are now 2.59 to 2.70 Å away). At a charge of −1, it has 4 O at 2.01 to 2.10 Å, where Zr had 7 O at 2.04 to 2.27 Å (of which 3 O are now 2.47 to 2.74 Å away), and lies 0.3 Å off the site. At a charge of 0, with one unpaired electron and 63% of the atoms' spin on one O and one Ag, it has 5 O at 2.03 to 2.24 Å, where Zr had 7 O at 2.04 to 2.27 Å (of which 2 O are now 2.50 to 2.71 Å away), and lies 0.3 Å off the site. At a charge of +1, it has 6 O at 2.03 to 2.25 Å, where Zr had 7 O at 2.04 to 2.27 Å (of which 1 O is now 2.76 Å away), and lies 0.3 Å off the site.", "At a charge of −3 the defect can capture a hole from the valence-band top, which frees 2.91 eV. The atoms then move, by 2.5 amu^½ Å in mass-weighted distance, and give 0.91 eV to phonons, so the emission peaks at 2.00 eV. Of that relaxation, 0.30 eV is the correction for the cell's size, mostly for the ions' polarisation beyond it. The motion and its forces are only those within the cell. By the forces that set off that motion, the phonons' mean energy is 59 meV, and so the Huang–Rhys factor is 15. That makes the band 0.55 eV wide at half its height in the cold, and 0.60 eV at 300 K. The two states' parabolas cross 1.1 eV up, which is the classical barrier to capture without light. Any error in HSE06's gap passes into these energies. Stiff modes rule the phonons' mean energy, so the Huang–Rhys factor is a lower bound. This isn't the light of a transition within Ag's own d or f shells, which wasn't calculated. The hole is taken from its band's edge, though by this method it first traps itself in this crystal, by 0.52 eV, which would lower the zero-phonon line by as much. In our tests of an earlier version of this method in GaN, emission peaks were 0.15 to 0.9 eV too low, or 4 to 26% of its gap.", "Where Ag has a partly filled d or f shell, its levels are less sure, since r²SCAN misplaces such a shell.", "O₂ is taken as no richer than at 1000 K and 1 bar, and all else is at 0 K. With the Fermi level less than 2.14 eV below the conduction-band bottom its energy is below zero, so it would form until it had pushed the Fermi level back.", "HSE06 often makes so wide a gap too narrow, by a few tenths of an eV or, in the widest, by over 2 eV, so levels may lie further from one edge or both than is given, and one just inside the true gap may be missed. The edges' error also passes into the formation energies of charged states, and of those with a shallow or localised carrier.", "The chemical potentials rest on energies at 0 K in r²SCAN, by our DFT code, of the elements, the host and any competing phases, each relaxed within its symmetry and searched for lower magnetic states in small cells. Those phases were picked from lists of known and predicted crystals by earlier calculations and learned potentials' estimates, so one may have been missed. Unmeasured cells that seem to be only the host with a little of the guest weren't counted."], "on HSE06": ["Our DFT code then relaxed the perfect cell and nine of the defect's structures in HSE06, on the same lattice. The perfect cell's atoms moved by up to 0.02 Å, which gained 0.05 eV, and the defect's structures were given the same moves beforehand. The valence-band top and the gap of 5.53 eV are HSE06's by our DFT code for the crystal's own cell, whose atoms were relaxed likewise, but on a k-mesh and with its symmetry kept. That widened the gap by 0.03 eV.", "At each structure's end our DFT code searched for a lower electronic state, with the net spin free. The atoms were held in that search, so it can miss a state that is lower only once they have moved. For the states that count it found none more than 0.03 eV lower.", "At a charge of +1 the defect was also relaxed from the structure and spin that it has in DD-RSH-CAM, which gave the state that counts, whose gain on relaxing is from there. At a charge of 0 the defect was also relaxed from the structure and spin that it has in DD-RSH-CAM, which gave no clearly lower state that it holds tightly. At a charge of −1 the defect was also relaxed from the structure and spin that it has in DD-RSH-CAM, which gave no clearly lower state that it holds tightly.", "With r²SCAN, VASP also relaxed the states that are stable or nearly so in a larger supercell, of 192 atoms whose images lie 14.4 Å apart, and corrected them likewise. That changed their energies by +0.02 eV at +1, 0.00 eV at 0, 0.00 eV at −1, −0.03 eV at −2 and −0.02 eV at −3. HSE06 wasn't run in that cell, and its energies at those charges are given the same changes. Any other charge takes the change of the nearest one that was repeated.", "As the Fermi level rises through the gap, the defect's charge goes from +1 to 0, then −1, then −2, then −3. (+1/0) lies 0.61 eV above the valence-band top and 4.91 eV below the conduction-band bottom. (0/−1) lies 1.09 eV above the valence-band top and 4.44 eV below the conduction-band bottom. (−1/−2) lies 1.72 eV above the valence-band top and 3.80 eV below the conduction-band bottom. (−2/−3) lies 2.67 eV above the valence-band top and 2.86 eV below the conduction-band bottom.", "Counting from the valence-band top, the study from r²SCAN's energies, in HSE06's gap of 5.50 eV on r²SCAN's structure, has (+1/0) at 0.78 eV; (0/−1) at 1.30 eV; (−1/−2) at 2.02 eV; (−2/−3) at 2.91 eV.", "At a charge of −3, it has 7 O at 2.21 to 2.60 Å, where Zr had 7 O at 2.04 to 2.29 Å. At a charge of −2, with one unpaired electron and 51% of the atoms' spin on one Ag, it has 5 O at 2.09 to 2.47 Å, where Zr had 7 O at 2.04 to 2.29 Å (of which 2 O are now 2.56 to 2.70 Å away). At a charge of 0, with one unpaired electron and 55% of the atoms' spin on one O, it has 5 O at 2.00 to 2.26 Å, where Zr had 7 O at 2.04 to 2.29 Å (of which 2 O are now 2.58 to 2.78 Å away), and lies 0.3 Å off the site.", "The defect's own relaxation in HSE06 gained 0.04 eV at +1, 0.06 eV at 0, 0.02 eV at −1, 0.02 eV at −2 and 0.02 eV at −3.", "At a charge of −2 the defect can capture an electron from the conduction-band bottom, which frees 2.86 eV. The atoms then move, by 2.4 amu^½ Å in mass-weighted distance, and give 1.09 eV to phonons, so the emission peaks at 1.77 eV. Of that relaxation, 0.29 eV is the correction for the cell's size, mostly for the ions' polarisation beyond it. The motion and its forces are only those within the cell. By the forces that set off that motion, the phonons' mean energy is 65 meV, and so the Huang–Rhys factor is 17. That makes the band 0.63 eV wide at half its height in the cold, and 0.68 eV at 300 K. The two states' parabolas cross 0.72 eV up, which is the classical barrier to capture without light. Any error in HSE06's gap passes into these energies. Stiff modes rule the phonons' mean energy, so the Huang–Rhys factor is a lower bound. This isn't the light of a transition within Ag's own d or f shells, which wasn't calculated. This hybrid's light, as it's calculated here, wasn't checked against measurement.", "Where Ag has a partly filled d or f shell, its levels are less sure, since its starting structures and spins come from semilocal functionals, and a hybrid too can misplace such a shell.", "HSE06 often makes so wide a gap too narrow, by a few tenths of an eV or, in the widest, by over 2 eV, so levels may lie further from one edge or both than is given, and one just inside the true gap may be missed.", "The search can miss holes that are trapped on separate anions, and the hybrid was given a further start for them only where its notes say so, on one choice of atoms. So a state with several holes may lie lower than any here, by some tenths of an eV or more, which would move or add levels on the valence band's side."], "on DD-RSH-CAM": ["Our DFT code then relaxed the perfect cell and eight of the defect's structures in DD-RSH-CAM, on the same lattice. The perfect cell's atoms moved by up to 0.06 Å, which gained 0.20 eV, and the defect's structures were given the same moves beforehand. The valence-band top and the gap of 6.48 eV are DD-RSH-CAM's by our DFT code for the crystal's own cell, whose atoms were relaxed likewise, but on a k-mesh and with its symmetry kept. That widened the gap by 0.08 eV. DD-RSH-CAM's share of exact exchange falls from 100% at short range to 20% at long range, which is the inverse of the crystal's electronic permittivity, and is half way between at 0.3 Å. Where a band edge is made of d levels whose shell isn't full, DD-RSH-CAM's gap can be far too wide: by 1 to 3 eV in the monoxides from MnO to NiO (Liu et al., 2020, J. Phys.: Condens. Matter 32, 015502). In our tests it is 0.7 eV too wide in TiO₂, whose shell is empty, and in LiCoO₂, whose cobalt has no moment, it is 6.5 eV where HSE06 gives 4.2.", "At each structure's end our DFT code searched for a lower electronic state, with the net spin free. The atoms were held in that search, so it can miss a state that is lower only once they have moved. At a charge of +1 the state that counts is that search's, with opposed moments and no net spin, and lies 0.81 eV below the state with no net spin from which the search began, which is part of its gain on relaxing.", "At a charge of +1 the defect was also relaxed from the structure and spin that it has in HSE06, which gave no clearly lower state that it holds tightly. At a charge of 0 the defect was also relaxed from the structure and spin that it has in HSE06, which gave no clearly lower state that it holds tightly.", "With r²SCAN, VASP also relaxed the states that are stable or nearly so in a larger supercell, of 192 atoms whose images lie 14.4 Å apart, and corrected them likewise. That changed their energies by +0.02 eV at +1, 0.00 eV at 0, 0.00 eV at −1, −0.03 eV at −2 and −0.02 eV at −3. DD-RSH-CAM wasn't run in that cell, and its energies at those charges are given the same changes. Any other charge takes the change of the nearest one that was repeated.", "As the Fermi level rises through the gap, the defect's charge goes from +1 to 0, then −1, then −2, then −3. (+1/0) lies 1.34 eV above the valence-band top and 5.14 eV below the conduction-band bottom. (0/−1) lies 1.76 eV above the valence-band top and 4.71 eV below the conduction-band bottom. (−1/−2) lies 2.00 eV above the valence-band top and 4.48 eV below the conduction-band bottom. (−2/−3) lies 3.10 eV above the valence-band top and 3.38 eV below the conduction-band bottom.", "Counting from the valence-band top, the study from r²SCAN's energies, in HSE06's gap of 5.5 eV, has (+1/0) at 0.78 eV; (0/−1) at 1.30 eV; (−1/−2) at 2.02 eV; (−2/−3) at 2.91 eV. That puts (+1/0) 4.72 eV, (0/−1) 4.20 eV, (−1/−2) 3.48 eV and (−2/−3) 2.59 eV below HSE06's conduction-band bottom.", "At a charge of −3, it has 7 O at 2.21 to 2.61 Å, where Zr had 7 O at 2.03 to 2.33 Å. At a charge of −2, with one unpaired electron and 54% of the atoms' spin on one Ag, it has 6 O at 2.09 to 2.54 Å, where Zr had 7 O at 2.03 to 2.33 Å (of which 1 O is now 2.72 Å away). At a charge of −1, with two unpaired electrons and 58% of the atoms' spin on one Ag and one O, it has 6 O at 2.12 to 2.45 Å, where Zr had 7 O at 2.03 to 2.33 Å (of which 1 O is now 2.76 Å away).", "The defect's own relaxation in DD-RSH-CAM gained 1.05 eV at +1, 0.26 eV at 0, 0.06 eV at −1, 0.06 eV at −2 and 0.07 eV at −3.", "At a charge of −2 the defect can capture an electron from the conduction-band bottom, which frees 3.38 eV. The atoms then move, by 2.5 amu^½ Å in mass-weighted distance, and give 1.18 eV to phonons, so the emission peaks at 2.19 eV. Of that relaxation, 0.28 eV is the correction for the cell's size, mostly for the ions' polarisation beyond it. The motion and its forces are only those within the cell. By the forces that set off that motion, the phonons' mean energy is 66 meV, and so the Huang–Rhys factor is 18. That makes the band 0.66 eV wide at half its height in the cold, and 0.71 eV at 300 K. The two states' parabolas cross 1.0 eV up, which is the classical barrier to capture without light. Any error in DD-RSH-CAM's gap passes into these energies. Stiff modes rule the phonons' mean energy, so the Huang–Rhys factor is a lower bound. This isn't the light of a transition within Ag's own d or f shells, which wasn't calculated. This hybrid's light, as it's calculated here, wasn't checked against measurement.", "Where Ag has a partly filled d or f shell, its levels are less sure, since its starting structures and spins come from semilocal functionals, and a hybrid too can misplace such a shell.", "The search can miss holes that are trapped on separate anions, and the hybrid was given a further start for them only where its notes say so, on one choice of atoms. So a state with several holes may lie lower than any here, by some tenths of an eV or more, which would move or add levels on the valence band's side."]}, "run_times": ["HSE06 single point, with a search for lower states, in our DFT code (96 atoms): 512 s on 8 vCPUs (AMD EPYC).", "HSE06 relaxation, with a search for lower states, in our DFT code (96 atoms): 405 s on 8 vCPUs (AMD EPYC).", "HSE06 band edges of the host in our DFT code (12 atoms): 16 s on 16 vCPUs (AMD EPYC).", "HSE06 relaxation of the host's own cell in our DFT code (12 atoms): 37 s on 8 vCPUs (AMD EPYC).", "HSE06 band edges of the host in our DFT code (12 atoms): 73 s on 8 vCPUs (Intel Xeon).", "HSE06 relaxation, with a search for lower states, in our DFT code, 9 runs (96 atoms): 19 to 56 s each on one H200.", "DD-RSH-CAM single point, with a search for lower states, in our DFT code (96 atoms): 825 s on 8 vCPUs (AMD EPYC).", "DD-RSH-CAM relaxation, with a search for lower states, in our DFT code (96 atoms): 855 s on 8 vCPUs (AMD EPYC).", "DD-RSH-CAM band edges of the host in our DFT code (12 atoms): 26 s on 16 vCPUs (AMD EPYC).", "DD-RSH-CAM relaxation of the host's own cell in our DFT code (12 atoms): 79 s on 8 vCPUs (AMD EPYC).", "DD-RSH-CAM band edges of the host in our DFT code (12 atoms): 36 s on 8 vCPUs (AMD EPYC).", "DD-RSH-CAM relaxation, with a search for lower states, in our DFT code, 8 runs (96 atoms): 31 to 155 s each on one H200.", "HSE06 single point, with a search for lower states, in our DFT code (96 atoms): 10 s on one H200.", "DD-RSH-CAM single point, with a search for lower states, in our DFT code (96 atoms): 21 s on one H200.", "HSE06 single point of a reference in our DFT code, 2 runs (1 to 2 atoms): 16 to 41 s each on 8 vCPUs (AMD EPYC).", "r²SCAN single point, with a search for lower states, in our DFT code, 6 runs (96 atoms): 65 to 131 s each on 8 vCPUs (AMD EPYC).", "r²SCAN single point of a reference in our DFT code, 2 runs (1 to 2 atoms): 4 to 8 s each on 8 vCPUs (AMD EPYC).", "G₀W₀ of the host in our DFT code (12 atoms): 18 s on 16 vCPUs (AMD EPYC).", "G₀W₀ of a doped supercell in our DFT code, 3 runs (96 atoms): 79 to 91 s each on 16 vCPUs (AMD EPYC)."]}